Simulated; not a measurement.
{"material": "amorphous SiO₂/largely crystalline HfO₂ with an oxide layer of 75% Sn and 25% Nd", "family": "dipole layers between amorphous silica and largely crystalline hafnia", "design": {"dopant": "Sn", "codopant": "Nd", "share": 25}, "added_cations_1e14_per_cm2": {"Nd": 1.81, "Sn": 5.44}, "method": "Learned potentials made this structure. NEP89 quenched the two films, and PET-MAD relaxed them, and then, with every mass set to 25 u, melted the middle of the stack at 5000 K, held it at 3200 K for 4.5 ps, cooled it to 1400 K in 9 ps and then to 100 K, and relaxed it. r²SCAN in our DFT code at 500 eV (PAW, Γ point, dipole correction) then relaxed it for up to 12 steps, towards 0.12 eV/Å. Atoms tagged 0 stayed where the potentials put them, and those tagged 2 moved as one body. The undoped stacks' and crystalline oxides' values were calculated beforehand in our DFT code, with the same PAW files. A threshold shift is the vacuum step of a blank, which is the same stack with a layer of HfO₂, less this stack's. The learned potential is poor for open 4f shells, so it melted La in place of Nd, and only the DFT relaxation tells the two apart. There Nd is trivalent, with its 4f electrons held in the core, so their levels are left out of the gap.", "check_against_measurements": "This method missed its check: for six elements, differences between mean shifts were 0.32 V off, where 0.25 was allowed and predicting no change gives 0.44. That supports a large change's direction, and not its size. The other quantities are unchecked. No measured shift was compared for Nd. No measured shift was compared for Sn.", "limits": "There is no silicon channel, gate metal or fixed charge, and the layer was put at the interface by hand. The potentials have no explicit long-range electrostatics. PET-MAD's energies favour large dipoles more than r²SCAN's do, so it probably exaggerates differences between layers. The slab's free faces can set its gap. The melt's height is fixed by an assumed volume for each oxide, which the added thickness mostly repeats.", "note": "This is one small glass. Its step scatters from glass to glass by 0.6 to 1.2 V, depending on the layer, so only the mean of many is a prediction. A state's shares are as our DFT code divides it among the atoms, and another division would give other shares.", "caution": "Some of these results are doubtful; see the notes after them.", "zero_of_the_shifts": "The blank only adds HfO₂ to HfO₂, which should shift nothing, yet its vacuum step lies 0.26 ± 0.05 V from that of the stack with no layer, for an unknown cause. So the zero of these shifts is unsure by about that much, and those from the blank were mostly more negative than the measured ones. This layer's mean shift is negative from the blank and positive from the stack with no layer, so the calculation doesn't show which way it moves a threshold.", "threshold_shift_of_all_cells_V": {"mean": -0.174, "standard_error": 0.07, "cells": 122, "mean_from_the_stack_with_no_layer": 0.072}, "left_out_of_the_mean_because": "the gap was under 0.2 eV", "r2SCAN": {"vacuum_step_hafnia_less_silica_eV": 0.224, "slab_gap_eV": 0.005, "highest_filled_state_shares": {"O": 0.94, "Si": 0.0, "Hf": 0.04, "Nd": 0.0, "Sn": 0.01}, "lowest_empty_state_shares": {"O": 0.54, "Si": 0.02, "Hf": 0.01, "Nd": 0.0, "Sn": 0.43}, "threshold_shift_V": -2.046, "largest_force_left_eV_per_angstrom": 0.98, "dopants": {"Nd": {"effective_coordination_number": 4.73, "oxygen_bond_angstrom": 2.388, "share_of_its_oxygens_on_Si": 0.73, "share_of_its_oxygens_on_Hf": 0.27}, "Sn": {"effective_coordination_number": 4.71, "oxygen_bond_angstrom": 2.025, "share_of_its_oxygens_on_Si": 0.44, "share_of_its_oxygens_on_Hf": 0.56}}, "Si_O_Si_bridges": 39, "oxygens_on_one_Si": 18, "O_O_bonds": 0}, "structure_from_the_learned_potentials": {"cell_angstrom": [10.5, 10.5, 29.0], "elements": "O O Si O O O O O O Si Si Si Si O O Si O Si O O O Si Si O O Si O O Si O O O O Si O Si Si O O Si O O O O O O O O Si O O O Si O O O O Si Si Si Si O Si Si O O O O O Si O O Hf O O Hf O Hf Hf O O O Hf Hf O O Hf O Hf O Hf O O O Hf O Hf O O O O O Hf O O O O O O O O O O O O O O O O Hf O O Hf Hf O O O Hf O O Hf Hf O O O Hf O O Hf Hf O Hf Hf Hf Nd O O O O O Sn O Sn Sn Nd O O Sn Sn O O O O Sn O O O", "tags": "11001001010010001110111011101010100111100110100101100101011000010011101021212121212121112222221211111221222211121111211111121122221122221221212211111111111111111111111", "positions_angstrom": [[3.326, 3.064, 12.217], [4.355, 8.438, 9.793], [0.344, 5.976, 6.074], [9.718, 9.804, 5.262], [5.875, 4.417, 10.453], [4.152, 6.838, 7.761], [7.251, 0.693, 5.147], [3.68, 3.255, 15.013], [0.529, 8.757, 7.381], [8.347, 9.818, 10.516], [0.458, 9.596, 8.753], [3.5, 6.407, 6.334], [1.391, 0.003, 16.536], [6.832, 5.11, 6.624], [0.654, 3.058, 7.806], [5.507, 4.121, 6.492], [7.016, 10.062, 9.627], [5.622, 0.104, 13.193], [7.914, 5.432, 9.106], [6.113, 8.684, 7.766], [1.74, 2.565, 10.082], [5.577, 3.123, 9.488], [7.406, 5.041, 10.664], [4.323, 5.068, 5.877], [0.384, 10.119, 12.313], [1.694, 9.832, 11.454], [6.862, 0.584, 16.412], [5.189, 3.599, 8.0], [0.588, 2.104, 9.066], [5.562, 2.706, 5.62], [5.106, 9.715, 11.928], [8.28, 10.356, 7.35], [8.248, 3.713, 11.264], [6.818, 10.139, 8.033], [4.544, 0.043, 5.23], [3.051, 2.124, 10.943], [3.698, 6.32, 13.326], [4.564, 0.064, 14.442], [9.519, 9.411, 9.492], [5.759, 1.071, 5.784], [3.595, 9.379, 7.381], [2.248, 5.768, 12.964], [6.974, 2.271, 9.526], [9.48, 6.137, 7.004], [3.749, 7.319, 14.609], [8.721, 3.647, 7.354], [3.735, 7.748, 5.372], [1.516, 9.286, 9.906], [0.486, 8.895, 5.747], [8.416, 0.847, 11.295], [7.538, 6.119, 11.826], [1.92, 6.02, 6.552], [4.563, 8.34, 8.185], [4.359, 2.199, 9.99], [1.916, 9.595, 5.302], [9.654, 2.306, 9.706], [0.292, 7.362, 5.178], [4.186, 8.509, 11.404], [1.436, 5.066, 16.45], [8.717, 0.44, 5.878], [3.476, 9.358, 5.752], [0.119, 4.393, 5.595], [10.071, 3.192, 6.589], [8.278, 2.288, 10.494], [9.642, 1.796, 5.877], [0.574, 0.648, 8.377], [2.673, 8.654, 11.982], [2.689, 0.623, 11.4], [4.63, 7.133, 12.169], [8.234, 5.179, 7.491], [8.377, 8.882, 11.792], [5.866, 0.78, 7.38], [6.678, 5.828, 22.327], [2.454, 1.222, 16.266], [4.929, 6.942, 22.036], [9.043, 10.22, 13.288], [6.676, 4.455, 23.799], [3.18, 1.651, 18.495], [1.43, 3.165, 23.427], [0.788, 5.127, 17.936], [3.179, 4.456, 23.798], [5.832, 1.641, 12.678], [8.429, 8.415, 23.422], [4.857, 9.437, 19.737], [1.431, 9.67, 21.84], [10.346, 8.192, 20.01], [6.75, 1.404, 18.433], [8.446, 0.301, 18.368], [3.177, 5.828, 22.324], [3.178, 9.705, 23.799], [10.179, 0.582, 22.323], [10.178, 4.458, 23.799], [3.179, 2.015, 23.853], [6.679, 7.264, 23.852], [1.508, 9.208, 19.792], [1.43, 4.419, 21.843], [8.296, 4.364, 19.746], [10.246, 5.513, 20.198], [4.9, 5.202, 13.644], [4.046, 8.59, 17.1], [8.875, 1.411, 14.34], [8.427, 4.42, 21.844], [8.429, 3.164, 23.426], [8.431, 5.74, 18.261], [10.179, 2.016, 23.851], [3.178, 7.264, 23.849], [4.929, 1.693, 22.036], [10.179, 7.267, 23.85], [6.629, 5.535, 20.294], [6.7, 3.111, 19.554], [1.389, 2.604, 18.346], [8.427, 9.669, 21.839], [8.325, 2.756, 17.382], [0.085, 0.417, 20.189], [3.261, 8.328, 20.027], [10.315, 0.439, 16.581], [8.428, 6.944, 22.035], [6.358, 0.448, 20.151], [4.874, 0.365, 18.033], [4.898, 4.418, 19.677], [4.719, 3.055, 17.785], [3.089, 5.447, 20.122], [8.504, 9.738, 16.502], [6.678, 0.579, 22.326], [6.366, 5.953, 15.806], [3.229, 0.422, 20.141], [10.178, 9.708, 23.792], [1.43, 8.415, 23.423], [4.928, 9.666, 21.842], [1.43, 1.696, 22.036], [4.926, 4.517, 16.312], [10.151, 1.438, 18.625], [4.93, 4.417, 21.841], [6.679, 2.014, 23.852], [6.679, 9.706, 23.798], [4.929, 8.412, 23.425], [3.283, 3.043, 19.921], [8.428, 1.695, 22.035], [3.178, 0.579, 22.327], [1.445, 4.175, 19.75], [1.428, 6.944, 22.034], [6.864, 6.967, 17.593], [10.178, 5.83, 22.327], [4.93, 3.164, 23.425], [0.082, 5.529, 13.648], [1.692, 10.46, 18.15], [6.227, 3.275, 15.099], [5.356, 5.546, 18.043], [9.169, 8.916, 14.723], [0.967, 3.885, 15.466], [5.214, 9.899, 16.204], [1.638, 9.289, 15.544], [10.151, 6.892, 18.571], [8.177, 2.918, 15.408], [6.781, 7.167, 13.834], [1.385, 7.794, 17.964], [3.034, 5.42, 16.578], [4.919, 3.193, 13.472], [2.53, 7.652, 16.259], [8.814, 8.033, 17.456], [6.964, 9.882, 13.683], [6.18, 8.245, 18.9], [8.892, 4.532, 14.51], [1.93, 2.249, 14.516], [6.719, 8.514, 16.079], [9.842, 3.039, 19.77], [0.926, 6.422, 15.631]]}, "structure_after_r2SCAN": {"cell_angstrom": [10.5, 10.5, 29.0], "elements": "O O Si O O O O O O Si Si Si Si O O Si O Si O O O Si Si O O Si O O Si O O O O Si O Si Si O O Si O O O O O O O O Si O O O Si O O O O Si Si Si Si O Si Si O O O O O Si O O Hf O O Hf O Hf Hf O O O Hf Hf O O Hf O Hf O Hf O O O Hf O Hf O O O O O Hf O O O O O O O O O O O O O O O O Hf O O Hf Hf O O O Hf O O Hf Hf O O O Hf O O Hf Hf O Hf Hf Hf Nd O O O O O Sn O Sn Sn Nd O O Sn Sn O O O O Sn O O O", "tags": "11001001010010001110111011101010100111100110100101100101011000010011101021212121212121112222221211111221222211121111211111121122221122221221212211111111111111111111111", "positions_angstrom": [[3.434, 2.718, 12.243], [4.393, 8.477, 9.781], [0.344, 5.976, 6.074], [9.718, 9.804, 5.262], [5.908, 4.312, 10.443], [4.152, 6.838, 7.761], [7.251, 0.693, 5.147], [4.071, 2.888, 14.859], [0.529, 8.757, 7.381], [8.378, 9.817, 10.476], [0.458, 9.596, 8.753], [3.5, 6.407, 6.334], [1.78, -0.356, 16.27], [6.832, 5.11, 6.624], [0.654, 3.058, 7.806], [5.507, 4.121, 6.492], [7.019, 10.058, 9.633], [5.836, -0.204, 13.159], [7.921, 5.408, 9.107], [6.113, 8.684, 7.766], [1.987, 2.386, 9.972], [5.719, 3.053, 9.417], [7.413, 4.995, 10.647], [4.323, 5.068, 5.877], [0.613, 10.135, 12.188], [1.88, 9.7, 11.337], [7.265, 0.233, 16.278], [5.189, 3.599, 8.0], [0.696, 2.1, 9.061], [5.562, 2.706, 5.62], [5.446, 8.954, 12.205], [8.28, 10.356, 7.35], [8.207, 3.674, 11.311], [6.818, 10.139, 8.033], [4.544, 0.043, 5.23], [3.258, 1.899, 10.839], [3.685, 5.895, 13.054], [4.828, -0.21, 14.43], [9.521, 9.389, 9.438], [5.759, 1.071, 5.784], [3.595, 9.379, 7.381], [2.171, 5.464, 12.86], [7.179, 2.295, 9.402], [9.48, 6.137, 7.004], [3.981, 6.949, 14.278], [8.721, 3.647, 7.354], [3.735, 7.748, 5.372], [1.563, 9.169, 9.824], [0.486, 8.895, 5.747], [8.535, 0.838, 11.214], [7.486, 6.11, 11.771], [1.92, 6.02, 6.552], [4.563, 8.34, 8.185], [4.591, 2.052, 9.957], [1.916, 9.595, 5.302], [9.891, 2.456, 9.898], [0.292, 7.362, 5.178], [4.237, 8.177, 11.363], [1.77, 4.743, 16.264], [8.717, 0.44, 5.878], [3.476, 9.358, 5.752], [0.119, 4.393, 5.595], [10.071, 3.192, 6.589], [8.419, 2.305, 10.472], [9.642, 1.796, 5.877], [0.574, 0.648, 8.377], [2.748, 8.474, 11.944], [3.029, 0.354, 11.217], [4.454, 6.629, 11.779], [8.234, 5.179, 7.491], [8.52, 8.869, 11.731], [5.866, 0.78, 7.38], [7.098, 5.482, 22.111], [2.652, 0.95, 15.84], [5.349, 6.596, 21.82], [9.3, 10.165, 13.181], [7.097, 4.11, 23.583], [3.597, 1.327, 18.315], [1.851, 2.819, 23.211], [1.176, 4.788, 17.763], [3.6, 4.11, 23.582], [5.817, 1.241, 12.38], [8.85, 8.069, 23.206], [5.306, 9.105, 19.551], [1.852, 9.324, 21.624], [10.732, 7.896, 19.803], [7.131, 1.086, 18.232], [8.849, 0.026, 18.184], [3.598, 5.482, 22.108], [3.599, 9.36, 23.583], [10.599, 0.236, 22.107], [10.599, 4.112, 23.583], [3.6, 1.669, 23.637], [7.1, 6.919, 23.636], [1.906, 8.903, 19.545], [1.851, 4.074, 21.627], [8.699, 4.068, 19.527], [10.638, 5.202, 19.977], [4.971, 4.852, 13.357], [4.592, 8.076, 16.82], [9.382, 1.424, 14.138], [8.848, 4.074, 21.628], [8.85, 2.818, 23.21], [8.814, 5.409, 18.006], [10.599, 1.671, 23.635], [3.598, 6.918, 23.633], [5.349, 1.347, 21.82], [10.599, 6.922, 23.634], [7.041, 5.207, 20.063], [7.126, 2.787, 19.317], [1.818, 2.246, 18.123], [8.848, 9.324, 21.623], [8.749, 2.517, 17.123], [0.572, 0.107, 19.872], [3.673, 8.007, 19.783], [10.709, 0.039, 16.448], [8.849, 6.598, 21.819], [6.759, 0.12, 19.918], [5.24, 0.007, 17.826], [5.338, 4.059, 19.484], [5.105, 2.692, 17.581], [3.513, 5.098, 19.874], [8.907, 9.41, 16.375], [7.099, 0.233, 22.11], [6.558, 5.67, 15.543], [3.649, 0.075, 19.937], [10.598, 9.362, 23.576], [1.85, 8.069, 23.207], [5.349, 9.32, 21.626], [1.851, 1.35, 21.82], [5.271, 4.186, 16.132], [10.528, 1.183, 18.389], [5.35, 4.072, 21.625], [7.1, 1.669, 23.636], [7.1, 9.36, 23.582], [5.35, 8.066, 23.209], [3.68, 2.695, 19.765], [8.849, 1.35, 21.819], [3.599, 0.233, 22.111], [1.82, 3.812, 19.55], [1.849, 6.599, 21.818], [7.23, 6.619, 17.336], [10.598, 5.484, 22.111], [5.35, 2.818, 23.209], [0.086, 6.269, 13.712], [2.342, 10.074, 17.812], [6.645, 3.043, 14.79], [5.763, 5.178, 17.834], [9.662, 8.768, 14.503], [1.215, 3.538, 15.371], [5.666, 9.53, 16.063], [2.047, 8.898, 15.319], [10.536, 6.566, 18.382], [8.654, 2.921, 15.184], [6.501, 7.045, 13.677], [1.782, 7.482, 17.804], [3.384, 5.077, 16.317], [5.255, 2.891, 13.27], [2.949, 7.311, 16.125], [9.223, 7.687, 17.24], [7.297, 9.91, 13.72], [6.595, 7.946, 18.607], [9.264, 4.587, 14.332], [2.246, 2.196, 14.314], [7.164, 8.165, 15.801], [10.267, 2.745, 19.563], [1.256, 6.164, 15.596]]}, "notes_on_the_results": {"known_limit": "Where our DFT code holds a lanthanide's 4f shell in the core, it uses pslibrary's PAW files with an added f projector. That projector was set by agreement with VASP, so a repeat in VASP isn't wholly independent. "}, "run_times": ["melt and quench of 2 cells with the learned potential PET-MAD, 64 runs (167 atoms): 2,183 to 5,127 s each on 4 vCPUs (AMD EPYC, Intel Xeon).", "r²SCAN relaxation in our DFT code, 128 runs (167 atoms): 126 to 1,354 s each on 16 vCPUs (AMD EPYC, Intel Xeon).", "HSE06 single point in our DFT code, 3 runs (167 atoms): 932 to 1,155 s each on 16 vCPUs (Intel Xeon)."]}